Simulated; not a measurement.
{"formula": "Na2NiZr(P2O7)2", "space_group": "P1", "property": "refractive index and optical absorption", "method": {"name": "r²SCAN+U by independent particles, moved to HSE06's gap, without excitons, local fields, phonons or spin–orbit coupling", "program": "dft", "known_error": "We have no test on magnets, and in our tests on 54 other crystals with direct gaps over 1.2 eV, it missed the refractive index measured below the gap by 3% on average."}, "notes": ["In a magnet one shift for all transitions is crude, and those within an ion's own shell, which colour many such crystals, are missing.", "The onsets share the error of HSE06's gap. In our tests on 44 magnetic insulators of 3d metals, HSE06 missed the measured gap, mostly an edge of absorption, by 0.7 eV on average, and was usually too wide.", "The remaining notes are on the crystal's structure and ground state.", "In our tests on oxides of divalent Mn or Ni, the gap in r²SCAN with a U was mostly too narrow, by up to 1.8 eV.", "r²SCAN+U can choose the wrong magnetic order, or give one to a crystal that really has none."], "structure": {"cell": {"a": 6.503, "b": 6.531, "c": 6.903, "alpha": 65.69, "beta": 85.26, "gamma": 81.44}, "sites": [["Na", "1a", 0, 0, 0], ["Na", "1a", 0.2907, 0.3927, 0.6876], ["Ni", "1a", 0.447, 0.6138, 0.0499], ["Zr", "1a", 0.7607, 0.7858, 0.6059], ["P", "1a", 0.242, 0.9383, 0.5735], ["P", "1a", 0.4827, 0.0662, 0.157], ["P", "1a", 0.717, 0.353, 0.4628], ["P", "1a", 0.9728, 0.4944, 0.0592], ["O", "1a", 0.0494, 0.3419, 0.9518], ["O", "1a", 0.077, 0.7949, 0.5624], ["O", "1a", 0.129, 0.6294, 0.0869], ["O", "1a", 0.1623, 0.0977, 0.6713], ["O", "1a", 0.309, 0.077, 0.3348], ["O", "1a", 0.4132, 0.9306, 0.0499], ["O", "1a", 0.4341, 0.7672, 0.6842], ["O", "1a", 0.5017, 0.3101, 0.0126], ["O", "1a", 0.5098, 0.4646, 0.3633], ["O", "1a", 0.6827, 0.9461, 0.2877], ["O", "1a", 0.7116, 0.1058, 0.6158], ["O", "1a", 0.7752, 0.6597, 0.946], ["O", "1a", 0.7942, 0.4839, 0.576], ["O", "1a", 0.8871, 0.3394, 0.2898]], "relaxed_in": "r²SCAN+U (U = 2.4 eV on Ni)", "starting_structure": "a calculated one from the Alexandria database"}, "values": {"refractive_index_at_long_wavelengths": 1.66, "electronic_permittivity": 2.76, "refractive_index_at_589_nm": 1.68, "refractive_index_at_589_nm_by_polarisation": {"at 48° from c": 1.66, "at 42° from a": 1.68, "at 16° from b": 1.69}, "birefringence_at_long_wavelengths": 0.033, "birefringence_at_589_nm": 0.036, "abbe_number": 57, "onset_of_direct_absorption_at_1_per_μm_eV": 5.7, "onset_above_band_gap_eV": 0.1, "onset_of_direct_absorption_at_10_per_μm_eV": 6.16, "direct_absorption_at_589_nm_per_μm": 0, "efficiency_of_an_ideal_solar_cell_0.5_μm_thick_by_direct_absorption_percent": 0.0}, "ground_state": {"method": "r²SCAN+U", "program": "dft", "energy_above_hull_meV_per_atom": 23, "magnetic_order": "antiferromagnetic"}, "notes_on_the_results": {"notes": ["Every transition is moved up by 1.25 eV, which makes the least direct gap 5.61 eV, as in HSE06. That is also its band gap, to within 0.02 eV.", "The transition across r²SCAN+U's least direct gap is forbidden or nearly so: its Kane energy 2|p|²/m is under 0.01 eV. No transition at that point up to 3.0 eV higher has a mean Kane energy of 1 eV.", "Some polarisation reaches 1 per μm at 5.62 eV, and at 5.86 eV all of them do, a spread of 0.24 eV. The first polarisation lies at 41° from b and the last at 38° from c, 56° apart. In between, the strongest absorption falls back to 0.92 per μm, at 5.68 eV.", "Up to 13 eV, the mean ε₂, smoothed by 0.1 eV, has peaks of 1.2 at 6.7 eV, 1.3 at 7.7 eV and 3.1 at 12.0 eV."]}, "run_times": {"this_property": ["HSE06 single point with band energies (44 atoms, 12 k-points, bands at 6 k-points, spin-polarised): 2.0 min on 16 vCPUs (AMD EPYC).", "r²SCAN+U single point with independent-particle optics (44 atoms, 75 k-points, 291 bands, k·p interpolation between the k-points, spin-polarised): 8.3 min on 16 vCPUs (Intel Xeon).", "r²SCAN+U single point with independent-particle optics (44 atoms, 75 k-points, 1 k-point for the optics, 91 empty bands, spin-polarised): 9.2 min on 16 vCPUs (Intel Xeon).", "Together these used 5.2 vCPU-hours."]}}